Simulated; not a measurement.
{"formula": "SrCu2O3", "space_group": "Cmmm", "property": "surface energy and band edges", "of": {"face": "(1 0 1)", "termination": "half a plane of SrCu2O3, with SrCu2O3 at 1.31 Å beneath it as cut"}, "method": {"name": "r²SCAN on a slab", "program": "dft"}, "notes": ["Those differ slightly, which adds to the error of any difference between the runs, and can by itself fail a check.", "The cut leaves half of one plane on each side, and a face that ends in a whole plane can have very different values.", "The cut breaks 13.2 Sr–O (2.63 Å) and 6.6 Cu–O (1.96 Å) bonds per nm², for the two new faces together.", "The slab is bare and stoichiometric. A learned potential (PET-OMat) chose its cut and starting positions, from which r²SCAN relaxed it, with its middle held.", "The remaining notes are on the crystal's structure and ground state.", "The measured crystal that matches it was made under high pressure, and may be only metastable at normal pressure.", "r²SCAN can choose the wrong magnetic order, or give one to a crystal that really has none."], "caution": "Some of these results are doubtful; see the notes after them.", "values": {"surface_energy_J_per_m2": null, "ionisation_energy_eV": null, "electron_affinity_eV": null}, "structure": {"cell": {"a": 3.92, "b": 11.526, "c": 3.504}, "sites": [["Sr", "2a", 0, 0, 0], ["Cu", "4j", 0, 0.3347, 0.5], ["O", "2c", 0.5, 0, 0.5], ["O", "4j", 0, 0.1703, 0.5]], "relaxed_in": "r²SCAN", "starting_structure": "a measured one from the Crystallography Open Database", "slab": {"atoms": 144, "thickness_A": 15.7, "surface_cell": {"a": 5.26, "b": 23.05, "gamma": 90.0}}}, "ground_state": {"method": "r²SCAN", "program": "dft", "energy_above_hull_meV_per_atom": 8, "magnetic_order": "antiferromagnetic"}, "notes_on_the_results": {"notes": ["The slab, or the cell that it's set against, may not have kept the crystal's state of spins and orbitals, since the slab has under a quarter of that cell's gap. So its figures are unreliable, and none is given as a value.", "The remaining notes are on the crystal's structure and ground state.", "Without a U, the gap in r²SCAN of a compound with moments on an open d shell can be several times too narrow."], "on_the_method": {"known_error": "None applies, since it gives no value."}}, "run_times": {"this_property": ["The learned potential PET-OMat, first guess at the structure, which DFT may not use (12 atoms): 11 s on 4 vCPUs (AMD EPYC).", "The learned potential PET-OMat, screening and relaxations of candidate slabs, 3 runs (at most 96 atoms): from 56 s (1 face) to 6.7 min (14 faces) on 16 vCPUs (AMD EPYC), summing to 9.2 min.", "r²SCAN relaxation in a fixed cell, 8 runs (spin-polarised, cell with vacuum): from 33 s (36 atoms, 9 k-points, 6 steps) to 11 min (144 atoms, 5 k-points, 12 steps) on 16 vCPUs (AMD EPYC), summing to 21 min.", "r²SCAN single point, 11 runs (spin-polarised): from 8 s (12 atoms, 210 k-points) to 3.8 min (144 atoms, 12 k-points, cell with vacuum) on 16 vCPUs (AMD EPYC), summing to 13 min.", "r²SCAN single point, 2 runs (spin-polarised): 13 s (12 atoms, 84 k-points) and 45 s (36 atoms, 4 k-points, cell with vacuum) on 4 vCPUs (AMD EPYC).", "r²SCAN single point (144 atoms, 33 k-points, spin-polarised, cell with vacuum): 13 min on 32 vCPUs (Intel Xeon).", "r²SCAN single point with band energies, 3 runs (spin-polarised, cell with vacuum): from 94 s (60 atoms, 12 k-points, bands at 20 k-points) to 9.0 min (144 atoms, 12 k-points, bands at 14 k-points) on 16 vCPUs (AMD EPYC), summing to 12 min.", "r²SCAN single point with band energies (12 atoms, 45 k-points, bands at 1 k-point, spin-polarised): 5 s on 4 vCPUs (AMD EPYC).", "HSE06 single point with band energies (12 atoms, 45 k-points, bands at 6 k-points, spin-polarised): 33 s on 16 vCPUs (AMD EPYC).", "HSE06 single point, 2 runs (36 atoms, spin-polarised, cell with vacuum): 24 min (4 k-points) and 41 min (12 k-points) on 16 vCPUs (AMD EPYC).", "HSE06 single point (96 atoms, 4 k-points, spin-polarised, cell with vacuum): 4.5 h on 32 vCPUs (Intel Xeon).", "r²SCAN single point, 2 runs (96 atoms, spin-polarised, cell with vacuum): 5.7 min (4 k-points) and 84 min (12 k-points) on 16 vCPUs (AMD EPYC).", "r²SCAN relaxation in a fixed cell (144 atoms, 14 k-points, spin-polarised, cell with vacuum, 6 steps): 1.9 h on 32 vCPUs (AMD EPYC).", "HSE06 single point, out of memory (96 atoms, 4 k-points, spin-polarised, cell with vacuum): 58 s on 16 vCPUs (AMD EPYC).", "Together these used 269 vCPU-hours.", "These runs were for 4 cuts of its faces together."]}}